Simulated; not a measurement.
{"formula": "LaVO3", "space_group": "P2_1/c", "property": "a calculation that gave no result", "of": {"calculation": "a search for hops corrected in HSE06", "settings": {"ion": "La", "by": "interstitial", "directions": 1}}, "method": {"name": "a search for hops corrected in HSE06, for the crystal as relaxed in r²SCAN+U (U = 1 eV on V)", "program": "dft"}, "notes": ["The remaining notes are on the crystal's structure and ground state.", "In our tests on oxides, the gap in r²SCAN with a U missed measured ones by 0.5 eV on average, and was about as often too wide as too narrow.", "r²SCAN+U can choose the wrong magnetic order, or give one to a crystal that really has none.", "With a U, an order of the d orbitals can distort a crystal far more than it really does."], "caution": "The crystal's structure or ground state is in some doubt; see the notes after the results.", "structure": {"cell": {"a": 5.558, "b": 5.501, "c": 9.679, "beta": 124.84}, "sites": [["La", "4e", 0.2464, 0.0289, 0.7505], ["V", "2a", 0, 0, 0], ["V", "2d", 0.5, 0, 0.5], ["O", "4e", 0.1757, 0.2186, 0.4593], ["O", "4e", 0.2363, 0.7179, 0.4581], ["O", "4e", 0.3293, 0.0133, 0.2534]], "relaxed_in": "r²SCAN+U (U = 1 eV on V)", "starting_structure": "a measured one from the Crystallography Open Database"}, "ground_state": {"method": "r²SCAN+U", "program": "dft", "energy_above_hull_meV_per_atom": 0, "magnetic_order": "antiferromagnetic"}, "notes_on_the_results": {"notes": ["No barrier is given for interstitial La, since in the supercell of one of the interstitial's forms, atoms over 4.5 Å from the interstitial ended with their orbitals filled otherwise than in the perfect crystal. The search ran in the learned potential PET-OMat, in a supercell of 80 atoms that repeats every 11.0 Å, with the crystal's lattice held. The interstitial is made by adding La³⁺, against a uniform background charge. A real interstitial may take a lower charge than that. The lattice is r²SCAN+U's, and HSE06's own could give another barrier. r²SCAN+U by the DFT code ran first, and put the saddle that seems to limit the path at 1.20 eV above one form of the interstitial, which needn't be the lowest in r²SCAN+U, with no correction for the cell's size. That isn't HSE06's value. As the potential relaxes it, without DFT, the interstitial can rest in several forms. Form A is a pair of La atoms 2.63 Å apart that share one La site. Form B, which is 0.29 eV higher, is a pair of La atoms 2.72 Å apart that share one La site. Energies are counted from the interstitial's lowest form, and the potential's values, with the same correction for the cell's size, are in brackets. Those values, all of the potential's other figures below and the lengths of the hops come from structures that the potential relaxed and DFT didn't. The interstitial's hops calculated in HSE06 are one from form B to form B, in which 3 atoms move together, by 1.36, 1.36 and 1.25 Å, with its saddle at 1.15 eV (0.83); one from form B to form B, in which 3 atoms move together, by 1.37, 1.37 and 1.28 Å, at 1.20 eV (0.89). The potential's own energies, on structures that it relaxed and DFT didn't, give 0.89 eV. Taken as they stand, DFT's give a path along [101] at 1.20 eV, which includes −0.02 eV for the cell's size, from structures that the potential relaxed and DFT didn't. That figure fails a check, so it may be far off, and doesn't count as a value. In the supercell the potential has 0.91 eV for the saddle that limits its own easiest path, and on the same structures, with no atom moved, a second potential, MACE-MPA-0, has 0.96 eV.", "The remaining notes are on the crystal's structure and ground state.", "The crystal's structure is within 0.1 Å of space group Pnma.", "The crystal's relaxation began in space group Pnma with 20 atoms in the primitive cell, and didn't keep that symmetry.", "The lowest calculated mixture of competing phases rests on the fitted energy of V, with which that metal's compounds are usually off by 0.1 eV for each of its atoms, and seldom by over 0.3. Alloys and other metal-rich compounds of V are left out in r²SCAN+U, and one of them might lower the mixture."]}, "run_times": {"this_calculation": ["HSE06 single point, 8 runs (spin-polarised): from 58 s (20 atoms, 24 k-points) to 6.7 min (81 atoms, 1 k-point, charged cell) on 16 vCPUs (AMD EPYC), summing to 31 min.", "r²SCAN+U single point, 15 runs (spin-polarised): from 19 s (20 atoms, 24 k-points) to 5.9 min (81 atoms, 1 k-point, charged cell) on 4 vCPUs (AMD EPYC), summing to 37 min.", "The learned potential PET-OMat, relaxations and nudged elastic bands for an interstitial's hops, then single points of the smaller cell in MACE-MPA-0 (81 atoms, at least 24 paths, minima and saddles relaxed again with 321 atoms): 2.2 h on 16 vCPUs (AMD EPYC).", "The learned potential PET-OMat, finite-difference Hessian to precondition DFT's steps, 3 runs (81 atoms): 70 to 71 s each on 4 vCPUs (AMD EPYC), summing to 3.5 min.", "Together these used 47 vCPU-hours."]}}